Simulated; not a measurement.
{"formula": "Sc3Rh7P4", "space_group": "C2/m", "property": "plasma frequency and Fermi velocity", "method": {"name": "r²SCAN", "program": "The DFT code and BoltzTraP2 26.3.1", "known_error": "In our tests on 28 metals, its plasma frequencies missed the measured ones by 13% in the median and were mostly too high, most of all in the magnets Fe and FeSn, at 1.7 and 2.6 times the measured."}, "notes": ["BoltzTraP2 interpolated the bands from 2017 irreducible k-points. The sums over the Fermi surface are at 300 K, without spin–orbit coupling. The plasma frequency is Drude's, unscreened. All electrons are taken to have one mean free path λ, which isn't calculated. Correlations that make electrons heavier are left out."], "structure": {"cell": {"a": 14.49, "b": 3.843, "c": 8.852, "beta": 123.73}, "sites": [["Sc", "2a", 0, 0, 0], ["Sc", "4i", 0.3318, 0, 0.3358], ["Rh", "2c", 0, 0, 0.5], ["Rh", "4i", 0.1683, 0, 0.4212], ["Rh", "4i", 0.3002, 0, 0.9511], ["Rh", "4i", 0.4931, 0, 0.7289], ["P", "4i", 0.1092, 0, 0.8281], ["P", "4i", 0.3312, 0, 0.7271]], "relaxed_in": "r²SCAN", "starting_structure": "a calculated one from the Alexandria database"}, "values": {"plasma_frequency_eV": 2.88, "rms_fermi_velocity_1e5_m_per_s": 2.92, "resistivity_times_mean_free_path_1e-16_ohm_m2": 19.1, "lowest_plasma_frequency_eV": 2.34, "highest_plasma_frequency_eV": 3.41, "resistivity_times_mean_free_path_along_best_axis_1e-16_ohm_m2": 14.6, "resistivity_times_mean_free_path_along_worst_axis_1e-16_ohm_m2": 27.1}, "ground_state": {"method": "r²SCAN", "program": "dft", "energy_above_hull_meV_per_atom": 0, "magnetic_order": "none"}, "notes_on_the_results": {"notes": ["The plasma frequency is 3.41 eV at 8° from [10−1], 2.78 along b and 2.34 at 24° from [101], with a root mean square of 2.88. On their own k-mesh, these sums have 0.54 states per eV and atom at the Fermi level.", "The resistivity times λ is 14.6 × 10⁻¹⁶ Ω m² at 9° from [10−1], 19.5 along b and 27.1 at 23° from [101], with a harmonic mean of 19.1."]}, "run_times": {"this_property": ["r²SCAN single point with band energies, 8 runs (14 atoms, 240 k-points): from 14 s (bands at 111 k-points) to 38 s (bands at 1,008 k-points) on 16 vCPUs (AMD EPYC), summing to 4.0 min.", "BoltzTraP2, band interpolation and Boltzmann transport, 4 runs (14 atoms, 6 bands): from 3 s (111 irreducible k-points) to 20 s (2,017 irreducible k-points) on 4 vCPUs (AMD EPYC), summing to 30 s.", "Together these used 65 vCPU-minutes."]}}